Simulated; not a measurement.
{"formula": "TiNb3O6", "space_group": "R-3", "property": "a calculation that gave no result", "of": {"calculation": "a core-hole calculation", "settings": {"element": "Ti", "functional": "r2scan+u"}}, "method": {"name": "a core-hole calculation in r²SCAN+U, for the crystal as relaxed in r²SCAN+U (U = 1.4 eV on Ti)", "program": "dft"}, "notes": ["The remaining notes are on the crystal's structure and ground state.", "In our tests on oxides, the gap in r²SCAN with a U missed measured ones by 0.5 eV on average, and was about as often too wide as too narrow."], "structure": {"cell": {"a": 7.934, "c": 14.419}, "sites": [["Ti", "6c", 0, 0, 0.2265], ["Nb", "18f", 0.0213, 0.2168, 0.4223], ["O", "18f", 0.027, 0.2062, 0.6733], ["O", "18f", 0.0771, 0.2376, 0.1665]], "relaxed_in": "r²SCAN+U (U = 1.4 eV on Ti)", "starting_structure": "a calculated one from the Materials Project"}, "ground_state": {"method": "r²SCAN+U", "program": "dft", "energy_above_hull_meV_per_atom": 0, "magnetic_order": "none"}, "notes_on_the_results": {"notes": ["The DFT code gave no binding energy, since with the hole the supercell's moments or occupations changed by more than it allows for a hole."]}, "run_times": {"this_calculation": ["r²SCAN+U single point (20 atoms, 32 k-points): 8 s on 4 vCPUs (AMD EPYC).", "r²SCAN DFPT permittivity and Born charges with their ground state (20 atoms, 162 k-points, 162-point k-mesh for the density and further k-points of its own for the field's response): 22 s on 16 vCPUs (AMD EPYC).", "pydefect, image-charge correction: 2 s on 4 vCPUs (AMD EPYC).", "r²SCAN+U ΔSCF core-level binding energy from a ground state and a spin-polarised core-hole run, with its final state rejected (80 atoms, 2×2×2 k-mesh): 1.8 min on 16 vCPUs (AMD EPYC).", "Together these used 36 vCPU-minutes."]}}